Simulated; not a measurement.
{"formula": "NaCmPo2", "space_group": "R-3m", "property": "orbital make-up of the electronic states", "method": {"name": "r²SCAN+rVV10, with Löwdin's projections of the states", "program": "our DFT code", "known_error": "In our tests on 61 crystals, our DFT code and VASP agreed within 0.05 eV on a centre and 1 point on a share nine times in ten, but another choice of orbitals often changes a share by 10 to 60% of itself, and typically moves a centre by 0.1 eV, or by 0.3 for an early metal's d and 0.7 for a metal's p."}, "notes": ["Our DFT code projects the states on free atoms' orbitals, made orthogonal by Löwdin's method, and our own script averages over energy, so counts and shares are approximate.", "A shell's centre is the mean energy of the middle 80% of its filled states, over all its element's atoms, and its marks are the means around their 10% and 90% points. Its count includes its share of the bonds, so a formally empty shell has one too.", "Energies are from the valence-band top, and states are counted down to −12 eV, or −17 for Cm 6d and Po 6p. A shell may have gaps between its marks, so its centre is a mean and needn't be a level. Weight in a distant band can pull a mark far out, and the centre too.", "In reality the 5f states of Cm are much changed by spin–orbit coupling and by correlation, which are left out, so their figures are only a rough guide.", "The shares of the highest filled and the lowest empty state are means over any states that are degenerate with them. Those within 0.3 eV can differ, since a flatter band nearby can outweigh that state.", "The rest of the states lies in shells that aren't named, such as most elements' outer s, or in no orbital, as between the atoms. Most metals' empty p shells aren't projected on, so their neighbours' counts and shares take in part of that weight.", "The d shell of Cm is wide enough to take in part of the neighbours' states, so its weight in the filled states can be too high.", "These states are calculated without spin–orbit coupling, which would split Po 6p, and could mix or swap the make-up of the band edges.", "The remaining notes are on the crystal's structure and ground state.", "Nearly all the compounds of Cm and Po from which the hull is built are copies of like elements' compounds, so a missing competing phase is likelier than usual.", "The ground state's two gaps alone don't show whether spin–orbit coupling has inverted the bands.", "Without spin–orbit coupling, the gap in r²SCAN+rVV10 of a compound of Pb, Bi or Po can be far wider than the real one, as it is in PbTe and Bi₂Te₃.", "With spin–orbit coupling a gap in r²SCAN+rVV10 is usually too narrow, unless the bands are inverted, so it needn't be nearer the real one than the gap without.", "r²SCAN+rVV10 can choose the wrong magnetic order, or give one to a crystal that really has none."], "values": {"filled_shells": {"Cm 6d": {"electrons_per_atom": 1.9, "centre_eV": -2.56, "lower_mark_eV": -10.2, "upper_mark_eV": -1.1}, "Cm 5f": {"electrons_per_atom": 7.1, "centre_eV": -3.48, "lower_mark_eV": -3.6, "upper_mark_eV": -3.2}, "Po 6p": {"electrons_per_atom": 4.7, "centre_eV": -1.75, "lower_mark_eV": -3.2, "upper_mark_eV": -0.7}}, "shares_within_0.3_eV_of_the_valence_band_top_percent": {"Po 6p": 85, "Cm 5f": 10, "Cm 6d": 3, "the rest": 1}, "shares_within_0.3_eV_of_the_conduction_band_bottom_percent": {"Cm 5f": 59, "Cm 6d": 33, "Po 6p": 3, "the rest": 5}, "shares_of_the_highest_filled_state_percent": {"Po 6p": 86, "Cm 5f": 13, "the rest": 1}, "shares_of_the_lowest_empty_state_percent": {"Cm 6d": 85, "Po 6p": 6, "the rest": 9}}, "structure": {"cell": {"a": 4.569, "c": 22.848}, "sites": [["Na", "3a", 0, 0, 0], ["Cm", "3b", 0, 0, 0.5], ["Po", "6c", 0, 0, 0.2474]], "relaxed_in": "r²SCAN+rVV10", "starting_structure": "a guess, made by putting other elements into another crystal's structure, with its cell estimated from like compounds, by learned potentials and a fit to DFT's volumes"}, "ground_state": {"method": "r²SCAN+rVV10", "program": "our DFT code", "energy_above_hull_meV_per_atom": 0, "magnetic_order": "antiferromagnetic"}, "run_times": {"this_property": ["Our DFT code, r²SCAN+rVV10 single point with density of states (8 atoms, 96 k-points, 768-point k-mesh for the density of states, spin-polarised): 66 s on 16 vCPUs (Intel Xeon)."]}}